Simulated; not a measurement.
{"material": "amorphous Hf₃₉Zr₂₇La₂₆Al₈ oxynitride with 42% N", "nominal_atomic_percent": {"Al": 3.18, "Hf": 15.52, "La": 10.35, "N": 25.28, "O": 34.91, "Zr": 10.75}, "how_its_cells_were_made": "The learned potential PET-MAD-S 1.6 cooled 6 melts of about 102 atoms (starting temperature 4300 to 4500 K) at 95 to 99 K/ps, with its pressure corrected to DFT's, to 45% of their starting temperature, and then to 300 K in a few ps. VASP, in r²SCAN+rVV10 without spin, then relaxed each glass's atoms and volume at 0 K. Springs kept the hot anions from pairing. So fast a quench leaves more disorder than a real glass has, and the composition may really crystallise or unmix.", "cells": 6, "density": {"method": "The volume that VASP's r²SCAN+rVV10 gave after the learned potential's quench.", "known_error": "It was 4% from the measured density (root mean square) in 45 oxide glasses and dense films.", "g_per_cm3": 7.15}, "thermal_conductivity": {"method": "Calculated by the harmonic theory of Allen and Feldman, in r²SCAN+rVV10 without spin, by our plane-wave PAW DFT code. That relaxed each cell's atoms again at its volume, to 0.003 eV/Å, and found its force constants by perturbation theory, at 500 eV and Γ. They were interpolated to 4×4×4 wavevectors, with the long-ranged forces of the Born charges. A mode's diffusivity sums its couplings to the others by the heat flux, and we gave that sum's delta function a Gaussian's standard deviation of 1 to 1.1 meV, which is four spacings of the lower half of the modes. The modes have Bose–Einstein statistics, and the structure is frozen at every temperature. Anharmonicity, the long free paths of sound waves, any electrons' heat and a film's interfaces are left out.", "known_error": "It usually reads low, and it failed its check on films. For about 55 bulk oxide glasses at room temperature, it gave a median 0.8 of the measured value, and 0.65 to 1.1 for eight in ten. About a quarter of those were measured as diffusivities, which we multiplied by our own heat capacities. For 19 oxide and nitride films the median was 0.8 too, but that range was 0.5 to 1.6, and it predicted the changes between one laboratory's films no better than assuming none. In–Zn and In–Ga–Zn oxides read 0.45 to 0.75, and no oxide of Hf or Zr could be checked. Other temperatures are nearly unchecked, and the cold values can be much lower still, as Si₃N₄'s was at 100 K.", "numerical_tests": "In tests on three to fourteen oxide cells each, other k-points, a higher cutoff or HSE06 moved the value at 300 K by under 2%. Twice the atoms moved Al₂O₃'s by 2%, and SiO₂'s by −1 ± 8%. VASP's force constants, with our own sum, agreed within 3% in two cells.", "cautions": ["Some of these results are doubtful; see the notes after them."], "at_300_k_w_per_m_k": 0.741, "its_standard_error_over_the_cells": 0.007, "by_cell_at_300_k_w_per_m_k": {"1": 0.72, "2": 0.747, "3": 0.767, "4": 0.75, "5": 0.738, "6": 0.724}, "thermal_diffusivity_at_300_k_mm2_per_s": 0.333, "by_temperature_w_per_m_k": {"100 K": 0.379, "150 K": 0.515, "200 K": 0.616, "250 K": 0.689, "300 K": 0.741, "400 K": 0.805, "500 K": 0.841, "600 K": 0.862}, "notes_on_the_results": {"cautions": ["In cell 2, some interpolated modes away from Γ are imaginary, and are left out."]}}, "minimum_thermal_conductivity": {"method": "Cahill and Pohl's formula, for comparison, with the speeds of sound from Voigt's averages of VASP's r²SCAN+rVV10 elastic constants. For those a learned potential proposed how the ions follow a strain.", "known_error": "For about 75 oxides and nitrides, the value at 300 K was a median 1.0 times the measured one, and 0.7 to 1.6 for eight in ten. Such cells' Young's moduli average about a fifth under the measured ones, so the speeds are probably a tenth low.", "longitudinal_and_transverse_speeds_km_per_s": [4.77, 2.49], "at_300_k_w_per_m_k": 0.84, "at_high_temperature_w_per_m_k": 0.92}, "thermodynamics": {"method": "Our harmonic sums over the same r²SCAN+rVV10 modes of our DFT code, at constant volume.", "known_error": "They weren't checked against measurements. They leave out anharmonicity, expansion, the glass transition and the configurational entropy.", "heat_capacity_j_per_g_k": {"100 K": 0.138, "150 K": 0.201, "200 K": 0.25, "250 K": 0.285, "300 K": 0.311, "400 K": 0.344, "500 K": 0.363, "600 K": 0.374}, "vibrational_entropy_at_300_k_j_per_k_and_mole_of_atoms": 21.5, "zero_point_energy_mev_per_atom": 64.5}, "vibrations": {"method": "Our sums over the same harmonic r²SCAN+rVV10 modes and Allen–Feldman diffusivities of our DFT code, with the cells pooled. A participation ratio is 1 where all atoms share a mode's energy equally.", "known_error": "They weren't checked against measurements. In four cells of various glasses, VASP's wavenumbers agreed within about 5 cm⁻¹ (root mean square). So small a cell describes the lowest band poorly, and overstates a localised mode's participation ratio.", "columns": ["per cent of the modes", "their mean diffusivity in mm²/s", "per cent of the conductivity at 300 K", "their mean participation ratio at Γ", "per cent of the infrared intensity at Γ, by the Born charges of every cell"], "by_wavenumber_per_cm": {"0 to 50": [2.2, 0.783, 6.6, 0.16, 0.2], "50 to 100": [9.1, 0.469, 16.4, 0.23, 0.9], "100 to 150": [11.1, 0.372, 15.7, 0.26, 1.9], "150 to 200": [9.5, 0.318, 11.1, 0.32, 3.9], "200 to 250": [8.1, 0.254, 7.3, 0.34, 5.5], "250 to 300": [7.6, 0.244, 6.2, 0.31, 10.2], "300 to 350": [7.0, 0.284, 6.3, 0.31, 14.6], "350 to 400": [6.7, 0.32, 6.4, 0.32, 13.0], "400 to 450": [6.8, 0.317, 6.0, 0.31, 13.6], "450 to 500": [6.7, 0.3, 5.2, 0.3, 9.6], "500 to 550": [6.0, 0.305, 4.3, 0.29, 7.8], "550 to 600": [5.1, 0.292, 3.2, 0.27, 6.4], "600 to 650": [3.5, 0.301, 2.0, 0.25, 3.8], "650 to 700": [3.4, 0.271, 1.6, 0.21, 3.1], "700 to 750": [2.9, 0.227, 1.0, 0.16, 1.8], "750 to 800": [2.4, 0.144, 0.5, 0.11, 1.8], "800 to 850": [1.5, 0.096, 0.2, 0.07, 1.5], "850 to 900": [0.4, 0.074, 0.0, 0.03, 0.4], "900 to 950": [0.1, 0.01, 0.0, 0.02, 0.1]}}, "dielectric_response": {"method": "Perturbation theory in r²SCAN+rVV10 by our DFT code, on a shifted 2×2×2 mesh, with the ions' part from the harmonic modes at Γ. One soft mode can dominate that part in a cell, so these are medians over every cell.", "known_error": "These weren't themselves checked against measurements. In 356 oxide cells both constants were a median 2% above those of a method in VASP, whose static constant erred by about 25% against measured oxides. That one was 1.6 to 1.8 times too high for five of nine films with much La or Zr, and only 0.4 to 0.6 of the four highest measured constants, those of Nb₂O₅, SrTa₂O₆, LaLuO₃ and a bismuth borate.", "electronic_dielectric_constant": 5.46, "static_dielectric_constant": 25.8, "mean_born_charges_e": {"Al": 2.79, "Hf": 4.58, "La": 4.26, "N": -3.23, "O": -2.68, "Zr": 4.79}}, "run_times": ["r²SCAN+rVV10 relaxation, perturbation theory with a field and Allen–Feldman sums in our DFT code, 6 runs (98 to 103 atoms): 790 to 945 s each on 16 vCPUs (AMD EPYC)."]}